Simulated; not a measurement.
{"formula": "WMoS4", "space_group": "Amm2", "property": "point defect", "of": {"defect": "Nb on W's site"}, "method": {"name": "HSE06 supercell at one k-point, with the atoms held where r²SCAN+rVV10 left them after a search in PBEsol, and corrected for its size", "program": "VASP 6.6.1, with our DFT code for the band gap and the permittivities, and pydefect 0.10.1 for the correction", "known_error": "Only two deep acceptors' levels were checked, which were 0.06 and 0.13 eV deeper than measured."}, "notes": ["Charges from +1 to −1 were calculated, in a supercell of 54 atoms whose images lie 9.5 Å apart. There, at one mean-value k-point, away from Γ, VASP relaxed eight defect structures with PBEsol, and then, with r²SCAN+rVV10, the best at each charge that the defect held. A relaxation stops, often at its first step in the second functional, once it is predicted to gain under 4 meV more in the first or 8 meV in the second, and that gain is counted. One that runs out of steps may have up to 50 meV left. The size correction (after Kumagai and Oba) uses a static permittivity of 5.3 to 14.0 by axis.", "Where Nb has a partly filled d or f shell, its levels are less sure, since its structures and spins are r²SCAN's, and a hybrid too can misplace such a shell.", "Only the nearest neighbours are listed, so longer bonds may be left out.", "A shallow level's depth isn't the hybrid's own, since the model takes its mass and permittivity from the study in r²SCAN.", "The remaining notes are on the crystal's structure and ground state.", "The gap in r²SCAN+rVV10 is typically 20 to 30% too narrow, by our tests."], "caution": "The crystal's structure or ground state is in some doubt; see the notes after the results.", "structure": {"cell": {"a": 3.179, "b": 12.642, "c": 5.488}, "sites": [["W", "2a", 0, 0, 0], ["Mo", "2b", 0.5, 0, 0.4978], ["S", "4d", 0, 0.1233, 0.3319], ["S", "4e", 0.5, 0.1231, 0.8329]], "relaxed_in": "r²SCAN+rVV10", "starting_structure": "a calculated one from the Open Quantum Materials Database"}, "values": {"host_band_gap_eV": 1.53, "stable_charges": [0, -1], "transition_levels": [{"charges": "0/-1", "above_valence_band_eV": 0.1, "below_conduction_band_eV": 1.43, "kind": "shallow acceptor"}]}, "ground_state": {"method": "r²SCAN+rVV10", "program": "our DFT code", "energy_above_hull_meV_per_atom": 3, "magnetic_order": "none"}, "notes_on_the_results": {"notes": ["VASP then ran HSE06 on two of the defect's structures and on the perfect cell, with the atoms held. Those are the states that were stable in r²SCAN or might become so, and the hybrid hasn't tested any other charge. The valence-band top is the perfect cell's highest level, moved by r²SCAN's step from its k-point to the true top, and the gap of 1.5 eV is HSE06's by our DFT code. These values leave out spin–orbit coupling, which narrows the ground state's gap by 0.04 eV.", "As the Fermi level rises through the gap, the defect's charge goes from 0 to −1. (0/−1) is shallow: no deeper state of its hole was found, and a hydrogen-like model with a calculated band mass of 0.76 free-electron masses binds it by roughly 0.1 eV. No positive state was found to be stable in the gap.", "Counting from the valence-band top, the study from r²SCAN+rVV10's energies, in the same gap, has (0/−1) shallow, about 0.1 eV from the valence-band top by a hydrogen-like model.", "At a charge of −1, it has 6 S at 2.45 Å, where W had 6 S at 2.40 Å.", "The remaining notes are on the crystal's structure and ground state.", "The crystal's relaxation moved far from the starting structure."]}, "run_times": {"this_property": ["Our DFT code, r²SCAN single point, 2 runs (6 atoms): 4 s (105 k-points) and 7 s (324 k-points) on 4 vCPUs (AMD EPYC).", "Our DFT code, r²SCAN single point with band energies, 4 runs (6 atoms): from 5 s (105 k-points, bands at 39 k-points) to 9 s (243 k-points, bands at 4 k-points) on 4 vCPUs (AMD EPYC), summing to 31 s.", "Our DFT code, HSE06 single point with band energies (6 atoms, 150 k-points, bands at 4 k-points): 50 s on 16 vCPUs (AMD EPYC).", "Our DFT code, r²SCAN DFPT Γ-point phonons, permittivity and Born charges with their ground state (6 atoms, 168 k-points, further k-points of its own for the field's response): 18 s on 16 vCPUs (AMD EPYC).", "pydefect, finite-size charge corrections, 9 runs: 2 to 3 s each on 4 vCPUs, summing to 20 s.", "Its runs, timed or not, include those on the perfect crystal, and the semilocal search for the defect's structures."]}}